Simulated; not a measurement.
{"film": "amorphous SrTiO₃", "guest": "Zn", "method": "Plane-wave PAW DFT in our DFT code, at Γ, in fixed periodic cells with one added atom of the guest. Many starts were proposed by a learned potential, and r²SCAN found every structure here, with a cutoff of 330 eV, coarse grids and a held total spin. Energies are single points at those structures, with a free spin and the program's search for lower electronic states, in r²SCAN, r²SCAN+rVV10 and PBEsol at 570 eV, and in HSE06 and DD-PBE0 at 510 eV. (The cutoffs are smooth, and the program's warnings quote their upper ends, 10% higher.) Another method may prefer another site, spin or path than r²SCAN's. DD-PBE0 is PBE0 with 1/ε∞ of exact exchange, here 0.26. A full shell with a wide gap was tested for a magnetic state only in r²SCAN. There is no spin–orbit coupling, and no thermal or zero-point term. A cell's highest filled and lowest empty Kohn–Sham levels are given where they lie at the guest, shifted for its images, which can put them outside the gap.", "cells": "The film is modelled by 6 periodic cells, with no surface, which were chosen from 8 for a low energy and a wide gap. First the learned potential PET-MAD-S 1.6 quenched them from the melt at a median rate of about 60 K/ps, with springs to keep hot anions from pairing. r²SCAN, in an earlier build of our DFT code, then aged each by keeping whichever of over 100 local disturbances lowered it, and r²SCAN+rVV10 relaxed it to zero stress. This record uses 2 of them.", "check_against_measurements": "We found no measured energy of solution or charge level to check these against. Ten ions' bonds in silica, two silicate glasses and As₂Se₃ were a mean of 3.7% from those in X-ray absorption, and mostly too long, which missed our mark of 3%. The measured ions have compensating charges nearby, which these lack, and six are in a glass of another composition.", "known_errors": "Cells scatter by a median 0.14 eV, and in 10 trials another seed's first search moved the stablest energy by a mean of 0.15 eV (each about 6% of a typical one), and at worst by 0.65 eV. In cells four times as large, 9 energies at charge +1 moved by a mean of 0.02 eV (about 1%), 16 at +2 by 0.10 eV (2%), and 10 at higher charges by 0.25 eV (5%), and at worst by 0.53 eV. About a tenth of charged sites have a potential that is centred away from the guest, and can be further off. VASP's r²SCAN, at the same structures, differed from 21 energies of solution by a mean of 0.04 eV (1.5%). A search twice as hard found a site over 0.1 eV lower for 16 of 81 charges, and ended that much higher for 3. Real films have rarer and deeper sites, and other defects, than a few small cells do, and their density may differ.", "film_alone": {"atoms_in_a_cell": {"O": 63, "Sr": 21, "Ti": 21}, "density_g_per_cm3": 4.22, "r²SCAN_permittivity_at_Γ_as_a_median_of_three_cells": {"static": 15.32, "optical": 3.8}, "gap_at_Γ_eV": {"r²SCAN": 3.57, "r²SCAN+rVV10": 3.56, "PBEsol": 3.17, "HSE06": 4.8, "DD-PBE0": 5.67}}, "definitions": "An energy of solution is that of moving one atom from its own crystal (hcp Zn, relaxed in each semilocal method on a dense mesh), or from the vacuum, to the lowest site found in a cell. Any electrons go to or from the middle of that method's gap. A real contact sets another Fermi level, and each eV higher adds the charge × 1 eV, so a negative energy needn't mean that the metal dissolves. A charge is the whole cell's, and needn't be the guest's oxidation state. Its images are corrected by Kumagai and Oba's scheme. Charges from 0 to +2 were tried. A learned potential relaxed over 100 starts in a cell, in its voids and its bonds, and at each charge r²SCAN relaxed the lowest few and some others. In cell 1 r²SCAN also started from low sites found there for Ru, Ir and W. In cell 2 r²SCAN also started from low sites found there for Ir and W. The guest replaces no atom, so a slow reaction with the film could end lower. A charge has values only if r²SCAN leaves no loose electron, hole or spin in the film in at least half of the cells, though the film's own bonds may take up or give a pair of electrons. A level under 0 or over the gap lies in a band. Two of the film's atoms count as bonded up to 0.33 Å over their covalent radii's sum, unless both are Si, Ge, B or P and they share two or more N, O or C neighbours. A bond is listed as broken or made only if their distance also changes by over 0.5 Å, and a metal's contacts with metals, Si or Ge aren't listed.", "stablest_charge_at_mid-gap": {"r²SCAN": "+2", "r²SCAN+rVV10": "+2", "PBEsol": "+2", "HSE06": "+2", "DD-PBE0": "+2"}, "its_mean_energy_of_solution_eV": {"from_its_crystal": {"r²SCAN": -0.92, "r²SCAN+rVV10": -1.02, "PBEsol": -0.7}, "from_the_free_atom": {"r²SCAN": -2.4, "r²SCAN+rVV10": -2.7, "PBEsol": -2.28, "HSE06": -2.28, "DD-PBE0": -2.34}}, "mean_charge_levels_over_the_valence_edge_eV": {"r²SCAN": {"+2/0": 3.06}, "r²SCAN+rVV10": {"+2/0": 3.04}, "PBEsol": {"+2/0": 2.73}, "HSE06": {"+2/0": 3.87}, "DD-PBE0": {"+2/0": 4.33}}, "methods_agree_on": {"the_stablest_charge": true, "the_sign_from_its_crystal": true, "the_sign_from_the_free_atom": true}, "by_charge": {"0": {"mean_from_its_crystal_eV": {"r²SCAN": 1.64, "r²SCAN+rVV10": 1.51, "PBEsol": 1.57}, "mean_from_the_free_atom_eV": {"r²SCAN": 0.17, "r²SCAN+rVV10": -0.18, "PBEsol": -0.01, "HSE06": 0.66, "DD-PBE0": 0.64}, "r²SCAN_lowest_sites": {"cell 1": {"from_its_crystal_eV": 1.76, "film's_bonds_changed": "none", "neighbours_Å": "O 2.18, Sr 3.00, Sr 3.13, Sr 3.13, Sr 3.16", "guest's_Bader_charge_e": 0.05, "cell's_moment_μB": 0, "highest_filled_level": {"over_the_film's_valence_edge_eV": 1.49, "share_on_the_guest": 0.52}, "atoms_within_3.6_Å_of_the_guest_xyz": "O 0.76 -1.98 0.53; O 1.67 -0.41 -2.12; Sr -1.94 -2.21 0.56; O -1.38 -0.65 2.58; Sr -0.30 1.76 2.56; Sr 0.84 1.96 -2.29; Sr 3.06 -0.73 -0.28; O 2.50 0.16 1.95; O 1.57 2.65 0.79; Ti 0.39 -1.53 -2.77; O -0.87 -0.12 -3.15; O -1.31 -2.27 -2.01; O -3.22 -0.64 -0.81; Sr 1.16 -1.50 3.03"}, "cell 2": {"from_its_crystal_eV": 1.52, "film's_bonds_changed": {"made": {"Sr–O": 1}}, "neighbours_Å": "O 1.97, O 2.12, Sr 3.22, Sr 3.36", "guest's_Bader_charge_e": 0.23, "cell's_moment_μB": 0, "highest_filled_level": {"over_the_film's_valence_edge_eV": 2.16, "share_on_the_guest": 0.42}, "atoms_within_3.6_Å_of_the_guest_xyz": "O -0.28 -0.37 1.91; O 2.02 -0.66 -0.05; Ti 1.98 0.43 -1.64; O 0.43 -2.72 -0.89; O 1.71 2.19 -1.05; O -1.84 2.12 1.02; Ti -1.28 1.22 2.64; Sr -3.22 0.03 0.09; Sr 0.02 -2.83 1.62; Sr -0.35 -1.51 -2.98; Ti 2.23 -2.43 -0.65; O -2.48 -1.21 -1.95; O 1.05 0.54 -3.21; O 0.41 2.03 2.73; Ti 1.23 0.05 3.33; O -2.46 1.91 -1.73"}}}, "+2": {"mean_from_its_crystal_eV": {"r²SCAN": -0.92, "r²SCAN+rVV10": -1.02, "PBEsol": -0.7}, "mean_from_the_free_atom_eV": {"r²SCAN": -2.4, "r²SCAN+rVV10": -2.7, "PBEsol": -2.28, "HSE06": -2.28, "DD-PBE0": -2.34}, "r²SCAN_lowest_sites": {"cell 1": {"from_its_crystal_eV": -1.07, "charge_correction_in_that_eV": 0.37, "film's_bonds_changed": {"broken": {"Sr–O": 1}, "made": {"Sr–O": 1}}, "neighbours_Å": "O 1.91, O 1.92, O 2.02, O 2.04", "guest's_Bader_charge_e": 1.24, "cell's_moment_μB": 0, "atoms_within_3.6_Å_of_the_guest_xyz": "O 1.16 -0.91 1.22; O 0.42 1.49 -1.13; O -0.63 -1.39 -1.34; O -1.21 0.40 1.59; Ti 0.12 -0.53 2.75; Sr -1.88 2.26 0.24; Ti -2.10 -0.54 -2.10; Sr 1.03 -0.43 -2.95; Sr 1.52 -2.89 -0.19; O -3.08 0.48 -1.00; Ti 2.06 2.53 -0.69; O 1.68 2.82 1.00"}, "cell 2": {"from_its_crystal_eV": -0.78, "charge_correction_in_that_eV": 0.34, "film's_bonds_changed": "none", "neighbours_Å": "O 1.98, O 2.01, O 2.01, O 2.05, O 2.23", "guest's_Bader_charge_e": 1.31, "cell's_moment_μB": 0, "atoms_within_3.6_Å_of_the_guest_xyz": "O 0.37 -1.49 -1.24; O -1.40 -1.06 0.99; O 1.42 -0.50 1.34; O 0.50 1.17 -1.61; O -0.67 1.33 1.66; Ti 0.00 -0.79 2.57; Ti 0.97 -0.42 -2.61; Ti -2.42 0.49 1.68; Sr -0.56 3.18 0.05; O -3.02 1.33 0.10; Sr 3.48 -0.15 -0.15"}}}}, "charges_with_no_value": {"+1": "In r²SCAN an electron lies in the film, away from the guest, in most or all of the cells."}, "run_times": ["the guest's starting places, by geometry alone, 2 runs: 8 to 10 s each on 4 vCPUs (Intel Xeon).", "relaxations with a learned potential, and not DFT, 12 runs (106 atoms): 4 to 18 s each on one shared H100.", "relaxations at each charge, in r²SCAN at the searches' cutoff, in our DFT code, 2 runs (106 atoms): 1,259 to 1,417 s each on 8 vCPUs (AMD EPYC, Intel Xeon).", "relaxations at each charge, in r²SCAN at the searches' cutoff, in our DFT code, 4 runs (106 atoms): 229 to 546 s each on 4 vCPUs (AMD EPYC 9755).", "single points in r²SCAN, then r²SCAN+rVV10, then PBEsol, with the search for lower states, in our DFT code, 6 runs (105 to 106 atoms): 117 to 292 s each on 8 vCPUs (AMD EPYC, AMD EPYC 9755, Intel Xeon).", "single points in HSE06, then DD-PBE0, with the search for lower states, in our DFT code, 2 runs (105 atoms): 17 to 21 s each on one H200.", "relaxations of the film with the guest taken out, in r²SCAN at the searches' cutoff, in our DFT code, 2 runs (105 atoms): 127 to 153 s each on 4 vCPUs (AMD EPYC, AMD EPYC 9755).", "single points in HSE06, then DD-PBE0, with the search for lower states, in our DFT code, 4 runs (106 atoms): 17 to 41 s each on one H100.", "the free atom in r²SCAN, in our DFT code (1 atoms): 19 s on 8 vCPUs (AMD EPYC).", "the free atom in r²SCAN+rVV10, in our DFT code (1 atoms): 18 s on 8 vCPUs (AMD EPYC).", "the free atom in PBEsol, in our DFT code (1 atoms): 8 s on 8 vCPUs (AMD EPYC).", "the free atom in HSE06, in our DFT code (1 atoms): 29 s on 8 vCPUs (AMD EPYC).", "the free atom in DD-PBE0, in our DFT code (1 atoms): 57 s on 8 vCPUs (AMD EPYC).", "the guest's own crystal, relaxed in r²SCAN, in our DFT code (2 atoms): 11 s on 8 vCPUs (AMD EPYC).", "the guest's own crystal, relaxed in r²SCAN+rVV10, in our DFT code (2 atoms): 12 s on 8 vCPUs (AMD EPYC).", "the guest's own crystal, relaxed in PBEsol, in our DFT code (2 atoms): 8 s on 8 vCPUs (AMD EPYC)."]}